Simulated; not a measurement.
{"formula": "LiSrAl3N4", "space_group": "P-1", "property": "relaxed structure and ground state", "method": {"name": "PBE+D3", "program": "dft", "in_general": "The crystal is relaxed with density functional theory in a plane-wave PAW code, using PBE+D3, with spin. That is PBE, a GGA functional, with the D3(BJ) correction for dispersion forces. DFT starts from a learned potential's guess (PET-MAD or PET-OMat) where that lies near the starting structure, and from the starting structure too where the guess goes far. A few collinear magnetic orders are tried wherever a moment survives, and the relaxation keeps the starting symmetry unless such an order lowers it. All this is at 0 K, for perfectly ordered crystals, without zero-point energy, spin–orbit coupling or a Hubbard U."}, "structure": {"cell": {"a": 5.819, "b": 7.449, "c": 9.895, "alpha": 83.51, "beta": 76.79, "gamma": 79.55}, "sites": [["Li", "2i", 0.0331, 0.176, 0.3867], ["Li", "2i", 0.2924, 0.3192, 0.855], ["Sr", "2i", 0.4775, 0.1157, 0.1285], ["Sr", "2i", 0.4965, 0.3664, 0.3725], ["Al", "2i", 0.0308, 0.9383, 0.125], ["Al", "2i", 0.0513, 0.4536, 0.6239], ["Al", "2i", 0.0611, 0.7024, 0.8678], ["Al", "2i", 0.3189, 0.0573, 0.5998], ["Al", "2i", 0.3249, 0.5599, 0.1018], ["Al", "2i", 0.3306, 0.7934, 0.3526], ["N", "2i", 0.1181, 0.4151, 0.2212], ["N", "2i", 0.1296, 0.1452, 0.9946], ["N", "2i", 0.15, 0.6339, 0.4726], ["N", "2i", 0.1567, 0.908, 0.738], ["N", "2i", 0.3047, 0.7915, 0.1665], ["N", "2i", 0.3308, 0.2953, 0.645], ["N", "2i", 0.3376, 0.0261, 0.41], ["N", "2i", 0.3473, 0.5672, 0.9072]], "relaxed_in": "PBE+D3", "starting_structure": "a calculated one from the Materials Project", "before_relaxation": {"space_group": "P-1", "cell": {"a": 5.885, "b": 7.531, "c": 9.998, "alpha": 83.58, "beta": 76.82, "gamma": 79.55}, "sites": [["Li", "2i", 0.0327, 0.1745, 0.3875], ["Li", "2i", 0.2906, 0.3201, 0.8559], ["Sr", "2i", 0.4762, 0.1165, 0.1283], ["Sr", "2i", 0.4975, 0.3653, 0.3737], ["Al", "2i", 0.0309, 0.9382, 0.1246], ["Al", "2i", 0.052, 0.4543, 0.6234], ["Al", "2i", 0.0642, 0.7037, 0.867], ["Al", "2i", 0.3211, 0.0572, 0.6], ["Al", "2i", 0.3244, 0.559, 0.1023], ["Al", "2i", 0.3319, 0.7915, 0.3521], ["N", "2i", 0.1137, 0.4163, 0.2202], ["N", "2i", 0.1263, 0.1449, 0.9961], ["N", "2i", 0.1512, 0.6319, 0.4711], ["N", "2i", 0.1591, 0.9097, 0.7389], ["N", "2i", 0.302, 0.7906, 0.1673], ["N", "2i", 0.3308, 0.2953, 0.644], ["N", "2i", 0.338, 0.0226, 0.4116], ["N", "2i", 0.3492, 0.5691, 0.9077]]}}, "values": {"volume_Å3_per_atom": 11.37, "density_g_per_cm3": 3.76, "formation_energy_eV_per_atom": -1.256, "band_gap_eV": 2.93, "least_direct_gap_eV": 3.18, "magnetic_order": "none"}, "notes_on_the_results": {"notes": ["Relaxed LiSrAl₃N₄: space group P-1, 36 atoms in the primitive cell, 11.37 Å³ per atom, 3.76 g/cm³", "Neighbours: Li1 and Li2 have 4 N at 1.96 to 2.32 Å [LiN₄, with angles of 89 to 122°]. Sr1 and Sr2 have 8 N at 2.63 to 2.96 Å [SrN₈ cube; more N from 3.55 Å]. Al1 and Al4 have 4 N at 1.86 to 1.98 Å and 2 Al at 2.62 to 2.65 Å [AlN₄, with angles of 93 to 120°]. Al2, Al3, Al5 and Al6 have 4 N at 1.87 to 1.97 Å and 1 Al at 2.62 to 2.65 Å [AlN₄, with angles of 93 to 119°]. N1 and N3 have 3 Al at 1.87 to 1.95 Å, 1 Li at 2.07 to 2.32 Å and 2 Sr at 2.66 to 2.88 Å. N2, N4, N6, N7 and N8 have 3 Al at 1.86 to 1.98 Å, 1 Li at 1.96 to 2.07 Å and 2 Sr at 2.63 to 2.85 Å. N5 has 3 Al (1 at 1.86 and 2 at 1.88 Å), 1 Li at 2.31 Å and 2 Sr at 2.74 and 2.96 Å. The shortest Li–Al distance is 2.68 Å, Sr–Al 3.09 Å, Sr–Sr 3.17 Å, Li–Sr 3.20 Å and Li–Li 3.27 Å.", "Formation energy: −1.256 eV per atom, from bcc Li (space group Im-3m), fcc Sr (space group Fm-3m), fcc Al (space group Fm-3m) and N₂ molecules.", "Magnetism: no moments survive from a start with parallel spins.", "Band gap (PBE+D3): 2.93 eV, indirect, from a point near k = (0.13, 0.32, 0.5) to the zone-boundary point k = (0.5, 0.5, 0.5). The least direct gap is 3.18 eV, at a point near k = (0.24, 0.41, 0.55). Here k is in the reciprocal axes of the conventional cell."]}, "run_times": {"this_calculation": ["The learned potential PET-MAD, first guess at the structure, which DFT may not use (36 atoms): 16 s on 4 vCPUs (AMD EPYC).", "PBE+D3 single point, 2 runs (36 atoms): 10 s (108 k-points) and 12 s (24 k-points, spin-polarised) on 16 vCPUs.", "PBE+D3 relaxation (36 atoms, 24 k-points, 6 steps): 29 s on 16 vCPUs (Intel Xeon).", "PBE+D3 single point with band energies, 3 runs (36 atoms, 30 k-points): from 7 s (bands at 30 k-points) to 38 s (bands at 67 k-points) on 16 vCPUs, summing to 70 s.", "s-dftd3, D3 dispersion energies at several volumes (36 atoms): 1 s on 4 vCPUs (AMD EPYC).", "Together these used 33 vCPU-minutes."]}}